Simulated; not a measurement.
{"formula": "Ca4Si3O9(OH)2", "space_group": "Ama2", "property": "Bader charges", "method": {"name": "r²SCAN, with Bader's analysis of the density", "program": "our DFT code", "known_error": "In our tests on over 100 crystals, our DFT code's and VASP's mean charges of an element differed by 0.01 e in the median, and by about 0.3 e at most, in perchlorates, where our DFT code's match a calculation with all the electrons."}, "notes": ["Sites are numbered by element in the order of the structure's list, and are given only where an element's atoms differ by 0.05 e or more.", "A Bader charge is not an oxidation state: in a salt it's usually smaller, and in an alloy it also counts how the atoms share the space.", "Our own script averages the atoms' charges, and gives any maximum of the density on a bond between two like atoms of a non-metal or metalloid to those atoms.", "The remaining notes are on the crystal's structure and ground state.", "The gap in r²SCAN is typically 20 to 30% too narrow, by our tests."], "structure": {"cell": {"a": 20.533, "b": 10.349, "c": 9.094}, "sites": [["Ca", "4a", 0, 0, 0], ["Ca", "4a", 0, 0, 0.4074], ["Ca", "4b", 0.25, 0.1166, 0.5203], ["Ca", "4b", 0.25, 0.3346, 0.2336], ["Ca", "8c", 0.1371, 0.0938, 0.2232], ["Ca", "8c", 0.1466, 0.0984, 0.8458], ["H", "4b", 0.25, 0.0085, 0.9991], ["H", "4b", 0.25, 0.4539, 0.7548], ["H", "8c", 0.1511, 0.3378, 0.7664], ["Si", "8c", 0.0037, 0.2136, 0.6908], ["Si", "8c", 0.1261, 0.3013, 0.5328], ["Si", "8c", 0.1269, 0.3831, 0.0431], ["O", "4b", 0.25, 0.0138, 0.8933], ["O", "4b", 0.25, 0.0462, 0.2703], ["O", "8c", 0.0252, 0.142, 0.2128], ["O", "8c", 0.0367, 0.1472, 0.8301], ["O", "8c", 0.0534, 0.3822, 0.121], ["O", "8c", 0.0585, 0.2168, 0.5532], ["O", "8c", 0.1101, 0.453, 0.5224], ["O", "8c", 0.1114, 0.4309, 0.8772], ["O", "8c", 0.1622, 0.2436, 0.0501], ["O", "8c", 0.1698, 0.2428, 0.4025], ["O", "8c", 0.1698, 0.2793, 0.6873], ["O", "8c", 0.1736, 0.4836, 0.1316]], "relaxed_in": "r²SCAN", "starting_structure": "a measured one from the Crystallography Open Database"}, "values": {"mean_charges_e": {"Ca": 1.63, "H": 0.59, "Si": 3.31, "O": -1.6}, "charges_of_unlike_sites_e": {"H1": 0.54, "H2": 0.56, "H3": 0.63, "O1": -1.34, "O2": -1.36, "O3": -1.63, "O4": -1.62, "O5": -1.7, "O6": -1.7, "O7": -1.63, "O8": -1.6, "O9": -1.63, "O10": -1.62, "O11": -1.52, "O12": -1.62}, "mean_basin_volumes_Å3": {"Ca": 11.9, "H": 2.2, "Si": 2.8, "O": 16.4}}, "ground_state": {"method": "r²SCAN", "program": "our DFT code", "energy_above_hull_meV_per_atom": 1, "magnetic_order": "none"}, "run_times": {"this_property": ["Our DFT code, r²SCAN single point with Bader charges (80 atoms, 48 k-points): 45 s on 16 vCPUs (AMD EPYC)."]}}